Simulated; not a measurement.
{"formula": "La5Ge3Se", "space_group": "P6_3/mcm", "property": "electric field gradients and quadrupole couplings", "method": {"name": "r²SCAN", "program": "dft", "known_error": "In our tests on 74 crystals, none a known magnet or with a U, 83 quadrupole couplings lay typically 10% from the measured ones, but small ones can be far off, and in four salts with nearly degenerate d orbitals Fe's Mössbauer splittings were mostly 1.6 to 3 times too large."}, "notes": ["The gradients are for atoms at rest. Vzz is the tensor's principal value of largest size. A coupling is the size of eQVzz/h, for the isotope's tabulated quadrupole moment Q (Stone, IAEA, INDC(NDS)-0833, 2021). A site's number counts its element's sites in the structure's order.", "The gradients are those of the magnetic state, whose order, uneven filling of the orbitals or slight distortion can give a site a gradient or an asymmetry that the structure's symmetry forbids. Where it makes a site's atoms differ, the largest is given. An NQR line leaves out the hyperfine field of that order, which would split it."], "caution": "Some of these results are doubtful; see the notes after them.", "structure": {"cell": {"a": 9.202, "c": 7.15}, "sites": [["La", "4d", "1/3", "2/3", 0], ["La", "6g", 0.2591, 0, 0.25], ["Ge", "6g", 0.6061, 0, 0.25], ["Se", "2b", 0, 0, 0]], "relaxed_in": "r²SCAN", "starting_structure": "a guess, made by putting other elements into another crystal's structure, and relaxing or resizing it with learned potentials"}, "values": {"sites": {"La1": {"Vzz_1e21_V_per_m2": 0.73, "asymmetry": 0.0, "Vzz_axis": "along c (towards a neighbouring La)", "isotope": "139La", "quadrupole_coupling_size_MHz": 3.64, "highest_NQR_line_MHz": 0.78}, "La2": {"Vzz_1e21_V_per_m2": 9.41, "asymmetry": 0.75, "Vzz_axis": "along c", "isotope": "139La", "quadrupole_coupling_size_MHz": 46.9, "highest_NQR_line_MHz": 9.45}, "Ge": {"Vzz_1e21_V_per_m2": 6.96, "asymmetry": 0.19, "isotope": "73Ge", "quadrupole_coupling_size_MHz": 33.0, "highest_NQR_line_MHz": 5.48}, "Se": {"Vzz_1e21_V_per_m2": -1.82, "asymmetry": 0.0}}}, "ground_state": {"method": "r²SCAN", "program": "dft", "energy_above_hull_meV_per_atom": 94, "magnetic_order": "ferromagnetic"}, "notes_on_the_results": {"notes": ["At La1, a coarser mesh of k-points changes the gradient by 10%.", "At Ge and Se, a coarser mesh of k-points may change the gradient by up to a quarter, or by 0.04 × 10²¹ V/m² where it is small.", "The remaining notes are on the crystal's structure and ground state.", "DFT often gives a metal weak moments that the real one lacks, so this one's may not be real."]}, "run_times": {"this_property": ["r²SCAN single point with electric field gradients, 2 runs (18 atoms, spin-polarised): 85 s (252 k-points) and 3.0 min (441 k-points) on 16 vCPUs (Intel Xeon)."]}}